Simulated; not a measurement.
{"formula": "TlSrNbS4", "space_group": "P2_1/m", "property": "electric field gradients and quadrupole couplings", "method": {"name": "r²SCAN+rVV10", "program": "dft", "known_error": "In our tests on 74 crystals, 83 quadrupole couplings of various elements lay typically 10% from the measured ones, and within 25% four times in five, though small ones can be far off."}, "notes": ["The gradients are for atoms at rest. Vzz is the tensor's principal value of largest size. A coupling is the size of eQVzz/h, for the isotope's tabulated quadrupole moment Q (Stone, IAEA, INDC(NDS)-0833, 2021). A site's number counts its element's sites in the structure's order.", "Spin–orbit coupling is left out, which can move the gradients at and beside Tl. In our tests it moved some heavy elements' by next to nothing, and Bi's in Bi₂Se₃ by over half.", "We haven't compared a gradient at Tl with measurement, so the known error doesn't cover it.", "The remaining notes are on the crystal's structure and ground state.", "The gap in r²SCAN+rVV10 is typically 20 to 30% too narrow, by our tests."], "caution": "Some of these results are doubtful; see the notes after them.", "structure": {"cell": {"a": 7.018, "b": 6.798, "c": 8.608, "beta": 107.69}, "sites": [["Tl", "2e", 0.2279, 0.25, 0.4348], ["Sr", "2e", 0.2653, 0.25, 0.9425], ["Nb", "2e", 0.7138, 0.25, 0.8084], ["S", "2e", 0.9059, 0.25, 0.0735], ["S", "2e", 0.9083, 0.25, 0.6402], ["S", "4f", 0.4997, 0.01, 0.2365]], "relaxed_in": "r²SCAN+rVV10", "starting_structure": "a calculated one from the Alexandria database"}, "values": {"sites": {"Tl": {"Vzz_1e21_V_per_m2": -2.84, "asymmetry": 0.18}, "Sr": {"Vzz_1e21_V_per_m2": 3.86, "asymmetry": 0.47, "isotope": "87Sr", "quadrupole_coupling_size_MHz": 28.5, "highest_NQR_line_MHz": 4.66}, "Nb": {"Vzz_1e21_V_per_m2": -4.0, "asymmetry": 0.58, "Vzz_axis": "at 25° to its shortest bond (to S)", "isotope": "93Nb", "quadrupole_coupling_size_MHz": 30.9, "highest_NQR_line_MHz": 5.01}, "S1": {"Vzz_1e21_V_per_m2": -0.97, "asymmetry": 0.89, "isotope": "33S", "quadrupole_coupling_size_MHz": 1.63, "highest_NQR_line_MHz": 0.916}, "S2": {"Vzz_1e21_V_per_m2": -0.9, "asymmetry": 0.94, "isotope": "33S", "quadrupole_coupling_size_MHz": 1.51, "highest_NQR_line_MHz": 0.861}, "S3": {"Vzz_1e21_V_per_m2": -1.58, "asymmetry": 0.47, "isotope": "33S", "quadrupole_coupling_size_MHz": 2.66, "highest_NQR_line_MHz": 1.38}}}, "ground_state": {"method": "r²SCAN+rVV10", "program": "dft", "energy_above_hull_meV_per_atom": 27, "magnetic_order": "none"}, "notes_on_the_results": {"notes": ["By Löwdin's projections, Nb's d orbitals hold 3.87 electrons, and dxy + dx²−y² − (dxz + dyz)/2 − dz² is −0.07, with z along the axis of Vzz. These counts move charge from anions to cations, so they compare only between sites with like neighbours, and to about 0.03 electron. A positive imbalance makes Vzz more positive, but uneven p orbitals, which aren't counted, often outweigh it.", "Where the asymmetry is near 1, Vzz's sign and axis say little."]}, "run_times": {"this_property": ["r²SCAN+rVV10 single point with electric field gradients (14 atoms, 96 k-points): 17 s on 16 vCPUs (Intel Xeon).", "r²SCAN+rVV10 single point (14 atoms, 96 k-points): 18 s on 16 vCPUs (Intel Xeon).", "Together these used 9.3 vCPU-minutes."]}}